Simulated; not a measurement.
{"formula": "Ag4GeP10", "space_group": "R3m", "property": "band gap", "method": {"name": "HSE06, without phonons or spin–orbit coupling", "program": "dft", "known_error": "In our tests HSE06 closed several narrow gaps, of up to 0.3 eV, and an optical one of 0.75 eV. A zero can also be false where the real crystal has a lower symmetry."}, "structure": {"cell": {"a": 7.408, "c": 18.651}, "sites": [["Ag", "3a", 0, 0, 0], ["Ag", "9b", 0.1318, 0.8682, 0.4638], ["Ge", "3a", 0, 0, 0.5884], ["P", "3a", 0, 0, 0.1298], ["P", "9b", 0.1583, 0.8417, 0.3274], ["P", "9b", 0.1732, 0.8268, 0.8329], ["P", "9b", 0.1738, 0.8262, 0.9493]], "relaxed_in": "r²SCAN", "starting_structure": "a calculated one, made by putting other elements into a structure from the Materials Project or the Crystallography Open Database and relaxing it with the learned potential PET-OMat"}, "values": {"band_gap_eV": 0.0}, "ground_state": {"method": "r²SCAN", "program": "dft", "energy_above_hull_meV_per_atom": 32, "band_gap_eV": 0.0, "magnetic_order": "none"}, "run_times": {"this_property": ["HSE06 single point with band energies (15 atoms, 4×4×4 k-mesh, bands at 3 k-points): 1.8 min on 16 vCPUs (AMD EPYC)."]}}